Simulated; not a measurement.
{"material": "amorphous Si₆₇La₃₃ oxynitride with 39% N", "nominal_atomic_percent": {"La": 13.01, "N": 23.62, "O": 36.94, "Si": 26.42}, "how_its_cells_were_made": "The learned potential PET-MAD-S 1.6 cooled 6 melts of about 100 atoms (starting temperature 3700 to 4300 K) at 81 to 94 K/ps, with its pressure corrected to DFT's, to 45% of their starting temperature, and then to 300 K in a few ps. VASP, in r²SCAN+rVV10 without spin, then relaxed each glass's atoms and volume at 0 K. Springs kept the hot anions from pairing. So fast a quench leaves more disorder than a real glass has, and the composition may really crystallise or unmix.", "cell": "Number 1 of 6. One cell's values scatter about the glass's.", "atoms_in_the_cell": {"La": 13, "N": 23, "O": 37, "Si": 26}, "structure": {"method": "A learned potential's quench, last relaxed in r²SCAN+rVV10 by our DFT code.", "cubic_cell_side_angstrom": 11.076, "positions_angstrom": {"La": [[10.74, 2.65, 5.79], [10.72, 2.68, 10.08], [8.03, 8.43, 3.0], [9.82, 0.86, 2.04], [1.89, 10.71, 6.74], [9.7, 6.74, 6.55], [8.7, 4.86, 2.07], [1.38, 10.07, 0.08], [4.86, 7.88, 6.27], [4.6, 5.16, 2.51], [3.5, 5.64, 9.8], [5.84, 3.42, 6.78], [8.57, 8.85, 10.53]], "N": [[6.66, 4.19, 4.0], [4.13, 9.97, 10.35], [9.06, 2.81, 0.69], [4.52, 1.47, 3.65], [6.68, 2.27, 2.04], [8.09, 4.39, 6.37], [7.05, 6.84, 10.35], [4.17, 1.01, 6.05], [4.91, 0.5, 0.9], [6.38, 1.27, 7.69], [2.47, 1.4, 10.76], [1.87, 1.67, 4.79], [0.91, 3.15, 1.32], [0.26, 10.73, 4.07], [4.5, 9.97, 7.56], [3.09, 10.28, 4.13], [8.61, 10.78, 4.05], [4.03, 1.33, 8.88], [3.84, 3.78, 5.29], [8.82, 2.41, 8.36], [0.32, 6.01, 2.31], [6.32, 8.88, 0.95], [3.81, 2.96, 1.6]], "O": [[5.7, 4.85, 8.81], [9.03, 9.79, 1.45], [8.39, 5.03, 9.0], [10.8, 0.46, 10.96], [1.85, 0.76, 2.13], [2.48, 8.51, 6.19], [3.88, 7.65, 8.66], [2.39, 3.69, 9.22], [5.89, 10.28, 4.56], [4.68, 6.55, 0.57], [7.52, 10.24, 6.42], [8.42, 10.89, 8.8], [8.73, 6.02, 4.24], [9.2, 7.07, 1.22], [9.67, 8.56, 4.94], [2.83, 6.0, 6.41], [6.73, 6.44, 2.05], [2.53, 5.62, 3.81], [3.7, 9.27, 1.73], [6.85, 4.15, 0.0], [7.07, 1.52, 10.35], [1.04, 4.27, 5.42], [4.38, 7.81, 3.91], [0.19, 8.06, 0.04], [0.73, 6.9, 5.04], [2.07, 9.68, 8.86], [8.98, 2.75, 3.63], [10.97, 5.34, 0.05], [0.61, 7.11, 7.6], [6.55, 6.46, 5.64], [10.07, 10.66, 6.51], [6.98, 1.61, 4.93], [1.3, 1.56, 8.13], [10.44, 4.28, 7.56], [2.5, 5.4, 0.85], [8.99, 8.57, 7.96], [1.87, 8.1, 2.99]], "Si": [[10.75, 6.81, 0.86], [1.06, 4.8, 1.2], [6.96, 5.26, 9.79], [4.94, 9.82, 0.79], [7.49, 5.27, 5.02], [7.31, 11.07, 5.02], [4.51, 0.08, 4.58], [1.29, 6.68, 3.52], [4.88, 0.54, 7.58], [9.99, 10.14, 4.84], [7.63, 1.32, 8.79], [4.97, 1.8, 2.03], [2.3, 2.21, 1.25], [7.43, 2.62, 0.44], [2.53, 4.8, 5.29], [3.48, 2.2, 4.9], [1.74, 0.34, 3.74], [3.66, 9.24, 8.87], [8.79, 10.07, 7.43], [4.03, 0.64, 10.48], [7.33, 2.67, 3.67], [2.5, 2.1, 9.12], [1.65, 7.18, 6.43], [6.17, 7.19, 0.66], [3.32, 8.8, 3.25], [8.87, 4.0, 7.82]]}}, "density": {"method": "The volume that VASP's r²SCAN+rVV10 gave after the learned potential's quench.", "known_error": "It was 4% from the measured density (root mean square) in 45 oxide glasses and dense films.", "g_per_cm3": 4.22}, "thermal_conductivity": {"method": "Calculated by the harmonic theory of Allen and Feldman, in r²SCAN+rVV10 without spin, by our plane-wave PAW DFT code. That relaxed the cell's atoms again at its volume, to 0.003 eV/Å, and found its force constants by perturbation theory, at 500 eV and Γ. They were interpolated to 4×4×4 wavevectors, with the long-ranged forces of the Born charges. A mode's diffusivity sums its couplings to the others by the heat flux, and we gave that sum's delta function a Gaussian's standard deviation of 1.4 meV, which is four spacings of the lower half of the modes. The modes have Bose–Einstein statistics, and the structure is frozen at every temperature. Anharmonicity, the long free paths of sound waves, any electrons' heat and a film's interfaces are left out.", "known_error": "It usually reads low, and it failed its check on films. For about 55 bulk oxide glasses at room temperature, it gave a median 0.8 of the measured value, and 0.65 to 1.1 for eight in ten. About a quarter of those were measured as diffusivities, which we multiplied by our own heat capacities. For 19 oxide and nitride films the median was 0.8 too, but that range was 0.5 to 1.6, and it predicted the changes between one laboratory's films no better than assuming none. In–Zn and In–Ga–Zn oxides read 0.45 to 0.75, and no oxide of Hf or Zr could be checked. Other temperatures are nearly unchecked, and the cold values can be much lower still, as Si₃N₄'s was at 100 K.", "at_300_k_w_per_m_k": 0.714, "along_x_y_and_z_at_300_k_w_per_m_k": [0.653, 0.75, 0.738], "by_temperature_w_per_m_k": {"100 K": 0.339, "150 K": 0.479, "200 K": 0.582, "250 K": 0.658, "300 K": 0.714, "400 K": 0.789, "500 K": 0.834, "600 K": 0.863}}, "dielectric_response": {"method": "Perturbation theory in r²SCAN+rVV10 by our DFT code, on a shifted 2×2×2 mesh, with the ions' part from the harmonic modes at Γ. One soft mode can dominate that part in a cell.", "known_error": "These weren't themselves checked against measurements. In 356 oxide cells both constants were a median 2% above those of a method in VASP, whose static constant erred by about 25% against measured oxides. That one was 1.6 to 1.8 times too high for five of nine films with much La or Zr, and only 0.4 to 0.6 of the four highest measured constants, those of Nb₂O₅, SrTa₂O₆, LaLuO₃ and a bismuth borate.", "electronic_dielectric_constant": 3.66, "static_dielectric_constant": 14.6, "mean_born_charges_e": {"La": 4.07, "N": -2.44, "O": -2.11, "Si": 3.13}}, "run_times": ["r²SCAN+rVV10 relaxation, perturbation theory with a field and Allen–Feldman sums in our DFT code (99 atoms): 507 s on 16 vCPUs (AMD EPYC)."]}